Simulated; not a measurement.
{"pair": "Tc–In", "atomic_numbers": [43, 49], "series": ["Short-range repulsion between Tc and another atom", "Short-range repulsion between In and another atom"], "about": "The energy of two neutral atoms as they're pushed together, over that of the separate atoms in the same method. It sets how an ion scatters and slows in plasma etching, sputtering and implantation. Each value is that of the lowest electronic state found with the nuclei at rest. A real collision can be too fast to stay in that state, and can eject electrons, and in a solid the neighbours change the last few eV.", "method": "All-electron calculations in PySCF, spin-unrestricted, with scalar relativity (spin-free X2C), Gaussian nuclei, density fitting and no spin–orbit coupling. The basis is Dyall's uncontracted all-electron triple-zeta one, to which we added even-tempered diffuse functions, and d and f functions in its gaps. It has no counterpoise correction. Of the functionals, r²SCAN is the main one, and only ωB97M-V has a term for dispersion.", "search": "At each distance r²SCAN searched the spins and the numbers of filled σ, π, δ and φ orbitals, in the like double-zeta basis, with real orbitals and the symmetry C2v. It moved one electron at a time, tried the neighbouring distances' configurations and orbitals, and tried opposite spins on the two atoms. The other methods ranked up to twelve of its configurations within 2 eV of its lowest, in that basis. Its own lowest few and each of theirs were then run in the triple-zeta basis, where each method gives its lowest. They all start from r²SCAN's orbitals, so they can miss a state that it puts higher or lacks, as where Hartree–Fock would part the two spins further, or slide into another of the same symmetry. No solution's stability was tested, so one may be a saddle point, and too high. For each free atom, up to eight within 2 eV were run in every method. A d-block atom was also run from every high-spin filling of its s and d orbitals, and of their hybrids. Under about 100 eV, Hartree–Fock then made a like search of its own for the pair, and gives the lower of its two results. MP2 and CCSD(T) weren't run on that search's states. Since r²SCAN doesn't keep Tc's d⁵s², every method, with MP2 and CCSD(T), was also run under about 15 eV from the free atoms' Hartree–Fock orbitals, with Tc in that state and any spins opposed, and gives its lowest result.", "correlated_methods": "CCSD(T) is unrestricted MP2 in the triple-zeta basis, plus the difference between CCSD(T) and MP2 in the double-zeta one, without its highest empty orbitals. For the pair it's the lowest over the configurations that are lowest in r²SCAN, ωB97M-V or MP2. A run with an amplitude over 0.6 has broken down, and isn't counted, for the pair or for an atom. CCSD(T) also needs the same Hartree–Fock determinant in both bases. So under 100 eV it isn't given where a jump in the difference between their MP2 correlation energies suggests otherwise, as at about 0.2% of points. MP2 and CCSD(T) correlate the outer 36 of the 92 electrons, and are given only at distances where a gap still lies between those and the rest. In MP2 tests of four heavy pairs that freeze shallow shells, that raised the repulsion by up to 4% at 20 to 110 eV, and by up to 16% at a few eV.", "formulas": "ZBL, Kr–C and Molière aren't calculations of this pair. They're the general screened Coulomb formulas that simulators of sputtering and implantation use, with the last two on Firsov's screening length, as in SDTrimSP's manual (Mutzke et al., report IPP 2019-02).", "numerical_checks": "A sample of 89 pairs was searched again, about twice as widely. Atoms with open d shells are the hardest to search, and there is one such atom in 39 of those pairs, and two in 14. Of the sample's 1845 distances, the second search was over 0.05 eV lower at 5 (at worst by 0.08 eV, for Mg–La at 2.2 Å, or 4% of its energy of 2.11 eV), and the first at 4 (at worst by 0.12 eV, for Br–Zr at 2 Å, or 7.1% of its energy of -1.67 eV). At 24 test geometries of 12 pairs, a much finer grid, exact integrals on the same density, and dropping fewer nearly dependent functions each moved r²SCAN's repulsion by at most 0.004 eV, and at most 0.7%.", "lab_check": "This sort of pair hasn't been checked against measurements, which we have only for pairs of noble gases. Pairs of noble gases missed our check against 26 curves of 14 pairs, which were fitted to the scattering of fast beams between 1954 and 1974, and mostly come from one review (Leonas, Sov. Phys. Usp. 15, 266 (1973)). At the middles of those curves, from 0.4 to 78 eV, r²SCAN's closest approach is off by a mean 5.4% (the mark was 5%, the signed mean is +3.7% and the worst 13%), CCSD(T)'s by 5.4% and the ZBL formula's by 9.7%. In its changes between pairs, of a mean 0.61 Å, r²SCAN is off by 21% (the mark was a third), with the right sign in 219 of the 222 over 0.1 Å.", "doubts": ["Some of these results are doubtful; see the notes after them."], "free_atoms_in_r²SCAN": {"Tc": {"spin": 5, "highest_filled_level_eV": -3.62}, "In": {"spin": 1, "highest_filled_level_eV": -3.06}}, "energies_eV": [{"distance_Å": 0.35, "r²SCAN": 8336.8, "LDA": 8312.4, "PBE0": 8331.7, "ωB97M-V": 8337.0, "Hartree–Fock": 8354.8, "ZBL": 8352.3, "Kr–C": 7837.5, "Molière": 8775.6}, {"distance_Å": 0.4, "r²SCAN": 5714.3, "LDA": 5694.4, "PBE0": 5710.0, "ωB97M-V": 5714.0, "Hartree–Fock": 5727.6, "MP2": 5720.9, "CCSD(T)": 5722.3, "ZBL": 5775.6, "Kr–C": 5392.1, "Molière": 6311.2}, {"distance_Å": 0.45, "r²SCAN": 4086.4, "LDA": 4069.7, "PBE0": 4083.2, "ωB97M-V": 4086.5, "Hartree–Fock": 4099.4, "MP2": 4092.2, "CCSD(T)": 4093.2, "ZBL": 4105.9, "Kr–C": 3808.0, "Molière": 4637.9}, {"distance_Å": 0.5, "r²SCAN": 3026.9, "LDA": 3013.5, "PBE0": 3024.8, "ωB97M-V": 3027.6, "Hartree–Fock": 3038.5, "MP2": 3031.7, "CCSD(T)": 3033.0, "ZBL": 2985.3, "Kr–C": 2748.2, "Molière": 3462.7}, {"distance_Å": 0.6, "r²SCAN": 1735.3, "LDA": 1724.2, "PBE0": 1733.5, "ωB97M-V": 1735.7, "Hartree–Fock": 1746.9, "MP2": 1737.5, "CCSD(T)": 1739.5, "ZBL": 1663.1, "Kr–C": 1507.6, "Molière": 1996.2}, {"distance_Å": 0.7, "r²SCAN": 1005.2, "LDA": 996.5, "PBE0": 1003.6, "ωB97M-V": 1005.5, "Hartree–Fock": 1014.3, "MP2": 1006.2, "CCSD(T)": 1008.0, "ZBL": 976.6, "Kr–C": 872.1, "Molière": 1187.1}, {"distance_Å": 0.8, "r²SCAN": 588.0, "LDA": 581.6, "PBE0": 586.9, "ωB97M-V": 588.3, "Hartree–Fock": 594.7, "MP2": 588.2, "CCSD(T)": 589.7, "ZBL": 596.3, "Kr–C": 524.3, "Molière": 721.4}, {"distance_Å": 0.9, "r²SCAN": 359.4, "LDA": 354.4, "PBE0": 358.6, "ωB97M-V": 359.5, "Hartree–Fock": 364.8, "MP2": 359.1, "CCSD(T)": 360.5, "ZBL": 375.5, "Kr–C": 324.3, "Molière": 445.5}, {"distance_Å": 1.0, "r²SCAN": 229.3, "LDA": 225.0, "PBE0": 228.7, "ωB97M-V": 229.4, "Hartree–Fock": 234.4, "MP2": 228.7, "CCSD(T)": 230.2, "ZBL": 242.6, "Kr–C": 204.8, "Molière": 278.6}, {"distance_Å": 1.1, "r²SCAN": 150.3, "LDA": 146.3, "PBE0": 149.9, "ωB97M-V": 150.3, "Hartree–Fock": 156.1, "MP2": 149.4, "CCSD(T)": 151.1, "ZBL": 160.2, "Kr–C": 131.5, "Molière": 176.0}, {"distance_Å": 1.2, "r²SCAN": 99.49, "LDA": 95.76, "PBE0": 99.18, "ωB97M-V": 99.53, "Hartree–Fock": 105.9, "MP2": 98.21, "CCSD(T)": 100.2, "ZBL": 108.0, "Kr–C": 85.38, "Molière": 112.1}, {"distance_Å": 1.3, "r²SCAN": 66.11, "LDA": 62.63, "PBE0": 65.89, "ωB97M-V": 66.11, "Hartree–Fock": 72.36, "MP2": 64.63, "CCSD(T)": 66.63, "ZBL": 74.09, "Kr–C": 55.98, "Molière": 71.88}, {"distance_Å": 1.4, "r²SCAN": 44.11, "LDA": 40.91, "PBE0": 43.95, "ωB97M-V": 44.07, "Hartree–Fock": 50.14, "MP2": 42.62, "CCSD(T)": 44.46, "ZBL": 51.68, "Kr–C": 36.99, "Molière": 46.38}, {"distance_Å": 1.5, "r²SCAN": 29.11, "LDA": 26.67, "PBE0": 29.29, "ωB97M-V": 29.53, "Hartree–Fock": 34.73, "MP2": 28.18, "CCSD(T)": 29.79, "ZBL": 36.6, "Kr–C": 24.59, "Molière": 30.08}, {"distance_Å": 1.6, "r²SCAN": 18.91, "LDA": 16.74, "PBE0": 19.11, "ωB97M-V": 19.4, "Hartree–Fock": 23.4, "MP2": 19.27, "CCSD(T)": 19.72, "ZBL": 26.27, "Kr–C": 16.43, "Molière": 19.59}, {"distance_Å": 1.8, "r²SCAN": 6.862, "LDA": 5.442, "PBE0": 7.144, "ωB97M-V": 7.681, "Hartree–Fock": 10.64, "MP2": 7.345, "CCSD(T)": 7.729, "ZBL": 14.03, "Kr–C": 7.427, "Molière": 8.408}, {"distance_Å": 2.0, "r²SCAN": 1.397, "LDA": 0.202, "PBE0": 1.678, "ωB97M-V": 2.203, "Hartree–Fock": 4.787, "MP2": 2.261, "CCSD(T)": 2.284, "ZBL": 7.792, "Kr–C": 3.402, "Molière": 3.654}, {"distance_Å": 2.2, "r²SCAN": -0.857, "LDA": -1.89, "PBE0": -0.587, "ωB97M-V": -0.075, "Hartree–Fock": 2.125, "MP2": 0.339, "CCSD(T)": 0.058, "ZBL": 4.461, "Kr–C": 1.575, "Molière": 1.604}, {"distance_Å": 2.4, "r²SCAN": -1.606, "LDA": -2.515, "PBE0": -1.351, "ωB97M-V": -0.84, "Hartree–Fock": 0.981, "MP2": -0.494, "CCSD(T)": -0.672, "ZBL": 2.613, "Kr–C": 0.735, "Molière": 0.71}], "closest_approach": {"about": "The turning point of a head-on collision with that energy in the centre-of-mass frame, by interpolating each method's energies.", "values": [{"energy_eV": 1, "distance_Å": {"r²SCAN": 2.025, "LDA": 1.955, "PBE0": 2.043, "ωB97M-V": 2.081, "Hartree–Fock": 2.395, "MP2": 2.11, "CCSD(T)": 2.089, "ZBL": 2.776, "Kr–C": 2.319, "Molière": 2.316}, "formulas'_errors_in_%_of_r²SCAN's_distance": {"ZBL": 37.1, "Kr–C": 14.5, "Molière": 14.4}, "of_the_methods_but_Hartree–Fock": {"spread_in_%_of_r²SCAN's_distance": 7.7, "against_ZBL": "all stop the atoms closer together"}}, {"energy_eV": 3, "distance_Å": {"r²SCAN": 1.921, "LDA": 1.873, "PBE0": 1.933, "ωB97M-V": 1.958, "Hartree–Fock": 2.114, "MP2": 1.956, "CCSD(T)": 1.961, "ZBL": 2.348, "Kr–C": 2.032, "Molière": 2.048}, "formulas'_errors_in_%_of_r²SCAN's_distance": {"ZBL": 22.2, "Kr–C": 5.8, "Molière": 6.6}, "of_the_methods_but_Hartree–Fock": {"spread_in_%_of_r²SCAN's_distance": 4.6, "against_ZBL": "all stop the atoms closer together"}}, {"energy_eV": 10, "distance_Å": {"r²SCAN": 1.731, "LDA": 1.7, "PBE0": 1.736, "ωB97M-V": 1.747, "Hartree–Fock": 1.816, "MP2": 1.74, "CCSD(T)": 1.748, "ZBL": 1.914, "Kr–C": 1.725, "Molière": 1.759}, "formulas'_errors_in_%_of_r²SCAN's_distance": {"ZBL": 10.6, "Kr–C": -0.4, "Molière": 1.6}, "of_the_methods_but_Hartree–Fock": {"spread_in_%_of_r²SCAN's_distance": 2.8, "against_ZBL": "all stop the atoms closer together"}}, {"energy_eV": 30, "distance_Å": {"r²SCAN": 1.493, "LDA": 1.473, "PBE0": 1.494, "ωB97M-V": 1.496, "Hartree–Fock": 1.538, "MP2": 1.484, "CCSD(T)": 1.498, "ZBL": 1.559, "Kr–C": 1.451, "Molière": 1.501}, "formulas'_errors_in_%_of_r²SCAN's_distance": {"ZBL": 4.5, "Kr–C": -2.8, "Molière": 0.5}, "of_the_methods_but_Hartree–Fock": {"spread_in_%_of_r²SCAN's_distance": 1.7, "against_ZBL": "all stop the atoms closer together"}}, {"energy_eV": 100, "distance_Å": {"r²SCAN": 1.199, "LDA": 1.19, "PBE0": 1.198, "ωB97M-V": 1.199, "Hartree–Fock": 1.215, "MP2": 1.196, "CCSD(T)": 1.2, "ZBL": 1.22, "Kr–C": 1.163, "Molière": 1.226}, "formulas'_errors_in_%_of_r²SCAN's_distance": {"ZBL": 1.8, "Kr–C": -3.0, "Molière": 2.2}, "of_the_methods_but_Hartree–Fock": {"spread_in_%_of_r²SCAN's_distance": 0.9, "against_ZBL": "all stop the atoms closer together"}}, {"energy_eV": 300, "distance_Å": {"r²SCAN": 0.939, "LDA": 0.936, "PBE0": 0.939, "ωB97M-V": 0.939, "Hartree–Fock": 0.943, "MP2": 0.939, "CCSD(T)": 0.94, "ZBL": 0.951, "Kr–C": 0.917, "Molière": 0.984}, "formulas'_errors_in_%_of_r²SCAN's_distance": {"ZBL": 1.2, "Kr–C": -2.4, "Molière": 4.8}, "of_the_methods_but_Hartree–Fock": {"spread_in_%_of_r²SCAN's_distance": 0.4, "against_ZBL": "all stop the atoms closer together"}}, {"energy_eV": 1000, "distance_Å": {"r²SCAN": 0.701, "LDA": 0.699, "PBE0": 0.701, "ωB97M-V": 0.701, "Hartree–Fock": 0.703, "MP2": 0.701, "CCSD(T)": 0.701, "ZBL": 0.695, "Kr–C": 0.674, "Molière": 0.734}, "formulas'_errors_in_%_of_r²SCAN's_distance": {"ZBL": -0.8, "Kr–C": -3.8, "Molière": 4.7}, "of_the_methods_but_Hartree–Fock": {"spread_in_%_of_r²SCAN's_distance": 0.3, "against_ZBL": "all stop the atoms farther apart"}}, {"energy_eV": 3000, "distance_Å": {"r²SCAN": 0.502, "LDA": 0.501, "PBE0": 0.501, "ωB97M-V": 0.502, "Hartree–Fock": 0.502, "MP2": 0.502, "CCSD(T)": 0.502, "ZBL": 0.4992, "Kr–C": 0.4863, "Molière": 0.525}, "formulas'_errors_in_%_of_r²SCAN's_distance": {"ZBL": -0.5, "Kr–C": -3.0, "Molière": 4.8}, "of_the_methods_but_Hartree–Fock": {"spread_in_%_of_r²SCAN's_distance": 0.2, "against_ZBL": "all stop the atoms farther apart"}}]}, "momentum_transfer_cross_section": {"about": "The classical scattering integral of 1 − cos θ over the impact area, at that energy in the centre-of-mass frame, by our own quadrature. A calculated curve counts only where it's positive, so the pair's attraction is left out. The nuclear stopping is the energy that the moving atom loses to one at rest, integrated over the impact area, and so is that area times half its loss in a head-on collision. It's for the elements' mean masses, and leaves out electronic stopping.", "values": [{"energy_eV": 100, "area_Å²": {"r²SCAN": 5.23, "LDA": 5.13, "PBE0": 5.22, "ωB97M-V": 5.22, "MP2": 5.17, "CCSD(T)": 5.23, "ZBL": 5.41, "Kr–C": 4.86, "Molière": 5.32}, "formulas'_errors_in_%_of_r²SCAN's_area": {"ZBL": 3.5, "Kr–C": -7.0, "Molière": 1.8}, "nuclear_stopping": {"Tc on In": {"energy_in_the_laboratory_eV": 185, "eV_Å²": {"r²SCAN": 481.0, "ZBL": 498.0}}, "In on Tc": {"energy_in_the_laboratory_eV": 217, "eV_Å²": {"r²SCAN": 564.0, "ZBL": 584.0}}}}, {"energy_eV": 300, "area_Å²": {"r²SCAN": 3.29, "LDA": 3.26, "PBE0": 3.29, "ωB97M-V": 3.29, "MP2": 3.28, "CCSD(T)": 3.3, "ZBL": 3.35, "Kr–C": 3.11, "Molière": 3.53}, "formulas'_errors_in_%_of_r²SCAN's_area": {"ZBL": 1.9, "Kr–C": -5.7, "Molière": 7.2}, "nuclear_stopping": {"Tc on In": {"energy_in_the_laboratory_eV": 556, "eV_Å²": {"r²SCAN": 909.0, "ZBL": 926.0}}, "In on Tc": {"energy_in_the_laboratory_eV": 652, "eV_Å²": {"r²SCAN": 1070.0, "ZBL": 1090.0}}}}, {"energy_eV": 1000, "area_Å²": {"r²SCAN": 1.86, "LDA": 1.85, "PBE0": 1.85, "ωB97M-V": 1.85, "MP2": 1.86, "CCSD(T)": 1.86, "ZBL": 1.86, "Kr–C": 1.74, "Molière": 2.05}, "formulas'_errors_in_%_of_r²SCAN's_area": {"ZBL": 0.1, "Kr–C": -6.0, "Molière": 10.6}, "nuclear_stopping": {"Tc on In": {"energy_in_the_laboratory_eV": 1853, "eV_Å²": {"r²SCAN": 1710.0, "ZBL": 1710.0}}, "In on Tc": {"energy_in_the_laboratory_eV": 2173, "eV_Å²": {"r²SCAN": 2000.0, "ZBL": 2000.0}}}}, {"energy_eV": 3000, "area_Å²": {"r²SCAN": 1.02, "LDA": 1.01, "PBE0": 1.02, "ωB97M-V": 1.02, "MP2": 1.02, "CCSD(T)": 1.02, "ZBL": 0.996, "Kr–C": 0.942, "Molière": 1.12}, "formulas'_errors_in_%_of_r²SCAN's_area": {"ZBL": -2.1, "Kr–C": -7.4, "Molière": 9.6}, "nuclear_stopping": {"Tc on In": {"energy_in_the_laboratory_eV": 5558, "eV_Å²": {"r²SCAN": 2810.0, "ZBL": 2750.0}}, "In on Tc": {"energy_in_the_laboratory_eV": 6518, "eV_Å²": {"r²SCAN": 3300.0, "ZBL": 3230.0}}}}]}, "electronic_states": {"about": "In r²SCAN. The screening is the energy as a share of the bare nuclei's repulsion. The spin is the excess of electrons with one spin over those with the other, or 2S. Where S² is well over S(S + 1), the determinant mixes several spin states, and its spin needn't be the true ground state's. Other methods' spins are given where their lowest configuration's differs. A dipole is positive if the second atom's end is. The next configuration's energy is over the lowest's, and is given only where one that was run lies within 1 eV. It has to differ in its numbers of σ, π, δ or φ electrons, or of doubly filled orbitals.", "values": [{"distance_Å": 0.35, "screening": 0.0962, "electrons": "35 σ, 38 π, 15 δ, 4 φ", "spin": 4, "S²": 6.02, "highest_filled_level_eV": -4.55, "dipole_D": -0.83, "next_configuration_eV": 1.0, "starts_tried": 16}, {"distance_Å": 0.4, "screening": 0.0753, "electrons": "36 σ, 38 π, 14 δ, 4 φ", "spin": 4, "S²": 6.02, "highest_filled_level_eV": -4.89, "dipole_D": -2.25, "next_configuration_eV": 0.7, "starts_tried": 20}, {"distance_Å": 0.45, "screening": 0.0606, "electrons": "36 σ, 38 π, 14 δ, 4 φ", "spin": 4, "S²": 6.03, "highest_filled_level_eV": -4.85, "dipole_D": -2.98, "next_configuration_eV": 0.59, "starts_tried": 20}, {"distance_Å": 0.5, "screening": 0.0499, "electrons": "36 σ, 37 π, 17 δ, 2 φ", "spin": 6, "S²": 12.03, "highest_filled_level_eV": -4.36, "dipole_D": -3.23, "next_configuration_eV": 0.06, "starts_tried": 27}, {"distance_Å": 0.6, "screening": 0.0343, "electrons": "36 σ, 40 π, 16 δ", "spin": 0, "S²": 0.0, "highest_filled_level_eV": -5.04, "dipole_D": -4.81, "starts_tried": 12}, {"distance_Å": 0.7, "screening": 0.0232, "electrons": "36 σ, 40 π, 16 δ", "spin": 0, "S²": 0.0, "highest_filled_level_eV": -4.63, "dipole_D": -4.81, "next_configuration_eV": 0.83, "starts_tried": 13}, {"distance_Å": 0.8, "screening": 0.0155, "electrons": "36 σ, 40 π, 16 δ", "spin": 0, "S²": 0.0, "highest_filled_level_eV": -4.56, "dipole_D": -5.18, "spin_in_other_methods": {"Hartree–Fock": 2}, "next_configuration_eV": 0.55, "starts_tried": 11}, {"distance_Å": 0.9, "screening": 0.0107, "electrons": "36 σ, 40 π, 16 δ", "spin": 0, "S²": 0.0, "highest_filled_level_eV": -4.55, "dipole_D": -5.83, "spin_in_other_methods": {"Hartree–Fock": 2}, "next_configuration_eV": 0.33, "starts_tried": 14}, {"distance_Å": 1.0, "screening": 0.00756, "electrons": "36 σ, 40 π, 16 δ", "spin": 0, "S²": 0.0, "highest_filled_level_eV": -4.45, "dipole_D": -6.38, "spin_in_other_methods": {"Hartree–Fock": 2}, "next_configuration_eV": 0.21, "starts_tried": 14}, {"distance_Å": 1.1, "screening": 0.00545, "electrons": "36 σ, 40 π, 16 δ", "spin": 0, "S²": 0.0, "highest_filled_level_eV": -4.36, "dipole_D": -6.13, "spin_in_other_methods": {"Hartree–Fock": 2}, "next_configuration_eV": 0.43, "starts_tried": 15}, {"distance_Å": 1.2, "screening": 0.00394, "electrons": "36 σ, 40 π, 16 δ", "spin": 0, "S²": 0.0, "highest_filled_level_eV": -4.39, "dipole_D": -5.18, "next_configuration_eV": 0.79, "starts_tried": 15}, {"distance_Å": 1.3, "screening": 0.00283, "electrons": "36 σ, 40 π, 16 δ", "spin": 0, "S²": 0.0, "highest_filled_level_eV": -4.5, "dipole_D": -4.17, "starts_tried": 14}, {"distance_Å": 1.4, "screening": 0.00204, "electrons": "36 σ, 40 π, 16 δ", "spin": 0, "S²": 0.0, "highest_filled_level_eV": -4.02, "dipole_D": -3.32, "spin_in_other_methods": {"Hartree–Fock": 2}, "next_configuration_eV": 0.25, "starts_tried": 19}, {"distance_Å": 1.5, "screening": 0.00144, "electrons": "37 σ, 40 π, 15 δ", "spin": 2, "S²": 2.03, "highest_filled_level_eV": -4.2, "dipole_D": -1.88, "spin_in_other_methods": {"LDA": 0, "ωB97M-V": 0, "Hartree–Fock": 4, "MP2": 0, "CCSD(T)": 0}, "next_configuration_eV": 0.53, "starts_tried": 15}, {"distance_Å": 1.6, "screening": 0.000997, "electrons": "37 σ, 40 π, 15 δ", "spin": 2, "S²": 2.03, "highest_filled_level_eV": -3.49, "dipole_D": -1.77, "spin_in_other_methods": {"Hartree–Fock": 4}, "next_configuration_eV": 0.31, "starts_tried": 20}, {"distance_Å": 1.8, "screening": 0.000407, "electrons": "38 σ, 40 π, 14 δ", "spin": 4, "S²": 6.1, "highest_filled_level_eV": -4.12, "dipole_D": -0.33, "next_configuration_eV": 0.75, "starts_tried": 18}, {"distance_Å": 2.0, "screening": 9.21e-05, "electrons": "38 σ, 40 π, 14 δ", "spin": 4, "S²": 6.14, "highest_filled_level_eV": -4.35, "dipole_D": -0.39, "starts_tried": 17}, {"distance_Å": 2.2, "screening": -6.21e-05, "electrons": "38 σ, 40 π, 14 δ", "spin": 4, "S²": 6.23, "highest_filled_level_eV": -4.35, "dipole_D": -0.4, "next_configuration_eV": 0.73, "starts_tried": 17}, {"distance_Å": 2.4, "screening": -0.000127, "electrons": "38 σ, 40 π, 14 δ", "spin": 4, "S²": 6.34, "highest_filled_level_eV": -4.04, "dipole_D": -0.38, "next_configuration_eV": 0.32, "starts_tried": 20}]}, "convergence_with_the_basis": [{"distance_Å": 0.5, "r²SCAN_eV": {"double_zeta": 3048.2, "triple_zeta": 3026.9, "quadruple_zeta": 3012.8}, "triple_over_quadruple_in_%": 0.5}, {"distance_Å": 0.9, "r²SCAN_eV": {"double_zeta": 363.8, "triple_zeta": 359.4, "quadruple_zeta": 357.4}, "triple_over_quadruple_in_%": 0.5}, {"distance_Å": 1.5, "r²SCAN_eV": {"double_zeta": 29.61, "triple_zeta": 29.11, "quadruple_zeta": 29.0}, "triple_over_quadruple_in_%": 0.4}, {"distance_Å": 1.8, "r²SCAN_eV": {"double_zeta": 6.933, "triple_zeta": 6.862, "quadruple_zeta": 6.835}, "triple_over_quadruple_in_%": 0.4}], "against_VASP": {"about": "How close VASP's PAW files can come. These are other runs than those above: r²SCAN without spin and with Fermi smearing of 0.3 eV, for the pair and its atoms, so that both codes treat spin and occupations alike. The values are free energies. VASP had its PBE-made files, a cubic box of 11 Å and the stated cutoff. Its error is against PySCF with all electrons, and includes those of its frozen cores, its overlapping spheres, its cutoff and its box, and that of PySCF's basis. The box's reached 3.5% in tests with Cs, at 3 eV. VASP's error is given as a percentage only where the all-electron repulsion is over 3 eV. A null is a run that didn't converge or finish, as VASP's may not where its spheres overlap far.", "values": [{"distance_Å": 1.0, "all_electrons_eV": 226.7, "VASP_eV": {"Tc and In at 400 eV": 34.29, "Tc_pv and In_d at 400 eV": 125.1, "Tc_sv_GW and In_sv_GW at 900 eV": 262.7}, "error_in_%": {"Tc and In at 400 eV": -84.9, "Tc_pv and In_d at 400 eV": -44.8, "Tc_sv_GW and In_sv_GW at 900 eV": 15.9}}, {"distance_Å": 1.1, "all_electrons_eV": 147.7, "VASP_eV": {"Tc and In at 400 eV": 25.05, "Tc_pv and In_d at 400 eV": 79.32, "Tc_sv_GW and In_sv_GW at 900 eV": 160.9}, "error_in_%": {"Tc and In at 400 eV": -83.0, "Tc_pv and In_d at 400 eV": -46.3, "Tc_sv_GW and In_sv_GW at 900 eV": 8.9}}, {"distance_Å": 1.2, "all_electrons_eV": 97.04, "VASP_eV": {"Tc and In at 400 eV": 18.52, "Tc_pv and In_d at 400 eV": 52.85, "Tc_sv_GW and In_sv_GW at 900 eV": 101.1}, "error_in_%": {"Tc and In at 400 eV": -80.9, "Tc_pv and In_d at 400 eV": -45.5, "Tc_sv_GW and In_sv_GW at 900 eV": 4.2}}, {"distance_Å": 1.3, "all_electrons_eV": 63.7, "VASP_eV": {"Tc and In at 400 eV": 13.77, "Tc_pv and In_d at 400 eV": 37.27, "Tc_sv_GW and In_sv_GW at 900 eV": 65.01}, "error_in_%": {"Tc and In at 400 eV": -78.4, "Tc_pv and In_d at 400 eV": -41.5, "Tc_sv_GW and In_sv_GW at 900 eV": 2.1}}, {"distance_Å": 1.4, "all_electrons_eV": 41.62, "VASP_eV": {"Tc and In at 400 eV": 10.21, "Tc_pv and In_d at 400 eV": 27.09, "Tc_sv_GW and In_sv_GW at 900 eV": 42.11}, "error_in_%": {"Tc and In at 400 eV": -75.5, "Tc_pv and In_d at 400 eV": -34.9, "Tc_sv_GW and In_sv_GW at 900 eV": 1.2}}, {"distance_Å": 1.5, "all_electrons_eV": 26.91, "VASP_eV": {"Tc and In at 400 eV": 7.461, "Tc_pv and In_d at 400 eV": 19.55, "Tc_sv_GW and In_sv_GW at 900 eV": 27.1}, "error_in_%": {"Tc and In at 400 eV": -72.3, "Tc_pv and In_d at 400 eV": -27.3, "Tc_sv_GW and In_sv_GW at 900 eV": 0.7}}, {"distance_Å": 1.6, "all_electrons_eV": 16.97, "VASP_eV": {"Tc and In at 400 eV": 5.26, "Tc_pv and In_d at 400 eV": 13.57, "Tc_sv_GW and In_sv_GW at 900 eV": 17.05}, "error_in_%": {"Tc and In at 400 eV": -69.0, "Tc_pv and In_d at 400 eV": -20.0, "Tc_sv_GW and In_sv_GW at 900 eV": 0.4}}, {"distance_Å": 1.8, "all_electrons_eV": 5.59, "VASP_eV": {"Tc and In at 400 eV": 1.824, "Tc_pv and In_d at 400 eV": 5.127, "Tc_sv_GW and In_sv_GW at 900 eV": 5.6}, "error_in_%": {"Tc and In at 400 eV": -67.4, "Tc_pv and In_d at 400 eV": -8.3, "Tc_sv_GW and In_sv_GW at 900 eV": 0.2}}, {"distance_Å": 2.0, "all_electrons_eV": 0.461, "VASP_eV": {"Tc and In at 400 eV": -0.577, "Tc_pv and In_d at 400 eV": 0.462, "Tc_sv_GW and In_sv_GW at 900 eV": 0.461}}, {"distance_Å": 2.2, "all_electrons_eV": -1.665, "VASP_eV": {"Tc and In at 400 eV": -1.926, "Tc_pv and In_d at 400 eV": -1.64, "Tc_sv_GW and In_sv_GW at 900 eV": -1.66}}, {"distance_Å": 2.4, "all_electrons_eV": -2.389, "VASP_eV": {"Tc and In at 400 eV": -2.447, "Tc_pv and In_d at 400 eV": -2.369, "Tc_sv_GW and In_sv_GW at 900 eV": -2.378}}]}, "notes_on_the_results": {"doubts": ["r²SCAN's lowest free Tc atom has a hybrid of s and dz², where Hartree–Fock's and CCSD(T)'s is d⁵s². So their curves end in unlike atoms, and r²SCAN's last few eV are less sure, as are the formulas' errors against them."]}, "run_times": ["a free atom's levels in PySCF, in r²SCAN and then Hartree–Fock, to choose its frozen core, 2 runs (1 atoms): 3 to 6 s each on 16 vCPUs (AMD EPYC).", "all-electron runs of a free atom in PySCF: a search of its configurations in r²SCAN, and then LDA, PBE0, ωB97M-V, Hartree–Fock, MP2 and CCSD(T), 2 runs (1 atoms): 30 to 128 s each on 16 vCPUs (AMD EPYC, Intel Xeon).", "all-electron runs of the pair at each distance in PySCF: a search of its configurations in r²SCAN, and then LDA, PBE0, ωB97M-V, Hartree–Fock, MP2 and CCSD(T) (2 atoms): 11,017 s on 32 vCPUs (Intel Xeon).", "a search of the pair's configurations, in all-electron Hartree–Fock in PySCF (2 atoms): 3,602 s on 16 vCPUs (AMD EPYC).", "all-electron runs of a free atom in PySCF, from each high-spin filling of its s and d orbitals: r²SCAN, LDA, PBE0, ωB97M-V, Hartree–Fock, MP2 and CCSD(T) (1 atoms): 650 s on 16 vCPUs (Intel Xeon).", "all-electron runs of the pair in PySCF, in each method, from its free atoms' Hartree–Fock orbitals (2 atoms): 2,812 s on 16 vCPUs (AMD EPYC).", "all-electron r²SCAN single points without spin in PySCF, of the pair and its atoms (2 atoms): 215 s on 16 vCPUs (AMD EPYC)."]}